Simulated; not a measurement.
{"molecule": "ZrF4(C2H4)", "what": "How (ethylene)tetrafluorozirconium ionises, takes up an electron and breaks into ions, in the gas", "formula": "C2H4F4Zr", "ligands": {"C2H4": "ethylene"}, "about": "Each species is calculated as one molecule in vacuum, in its lowest form found. Molecules are chosen to fill series, and some have never been made.", "series": ["The ions of MF4(C2H4), in the gas", "The ions of ZrF4L (L neutral), in the gas", "Ions by the loss of F from MF4(C2H4), in the gas", "Ions by the loss of F from ZrF4L (L neutral), in the gas", "Ions by the loss of C2H4 from MF4(C2H4), in the gas", "Ions by the loss of L from ZrF4L (L neutral), in the gas"], "method": {"program": "PySCF 2.15.1, with density fitting. Our own code converges most of its orbitals, by direct minimisation, moves the atoms, and does some of its sums in a faster order.", "structures": "Relaxed in ωB97X-D3(BJ) and def2-TZVP (def2-SVP on C and H past 12 atoms), with core potentials beyond Kr, and with diffuse s and p functions for an anion. Differences of its forces gave the harmonic vibrations. Hirshfeld's charges and spins rest on spherical, spin-restricted Hartree–Fock atoms in their ground configurations, with fractional fillings.", "search": "A neutral's shapes, conformers and spins were searched with the learned potential OrbMol-v2, and then with DFT. Each ion was relaxed in its likely spins, first in def2-SVP, from the neutral's structure, from forms that the potential proposed and, with up to 8 atoms, from stretched and bent ones. It's the lowest form that any start reached, even if its bonds changed. Other isomers weren't searched for, and may lie lower.", "energies": "Differences of single points on those structures, with all electrons and scalar relativity (X2C), in x2c-TZVPPall with diffuse s, p and d functions (on H, x2c-TZVPall with a diffuse s). Each electronic state is the lowest found in ωB97X-D3(BJ), and the other methods start from it. Open shells are unrestricted, and so is a singlet where that was found to lower it. The main method is ωB97M-V, whose VV10 term is added after convergence, and B2GP-PLYP is a double hybrid. Each species has the spin that is lowest in ωB97M-V, unless all three other functionals put another lower. PBE0, and r²SCAN more so, tend to spread a hole or an extra electron too widely, which makes such ions too stable. An anion counts only if it holds its electron, in ωB97M-V and at its own structure, since the energy of one that doesn't depends on the basis.", "CCSD(T)": "On BHandHLYP's determinant of the same state, in x2c-QZVPPall with diffuse s to f functions (on H, x2c-TZVPPall with diffuse s and p). The empty orbitals are cut to the natural ones with fillings over about 10⁻⁴, and MP2 adds the rest. The valence is correlated, with the outer core of groups 1 to 12 and the filled d shell of groups 13 and 14. It isn't extrapolated to a complete basis.", "shared_terms": "Every method's value includes the same spin–orbit shift, from two-component X2C with Boettger's screening, in a split-valence basis, with 30% exact and 70% non-collinear Slater exchange, whose spin part is scaled where a transition metal's spin would otherwise change. In tests that scaling itself lowered a state by up to 0.14 eV (2% of an ionisation energy), and which states had it isn't recorded. The shift can also miss much of a degenerate level's lowering, which matters most in small radicals of heavy metals. Adiabatic values and thresholds are for 0 K, with the same unscaled zero-point energies. Vertical ones have none. An affinity is positive where the anion lies below the neutral.", "neutrals_whose_search_was_refined_in_PBE0-D3(BJ)_in_dft": ["ZrF4(C2H4)", "ZrF4", "C2H4"]}, "checks_against_measurements": ["On 24 measured vertical ionisation energies of transition metals' compounds (d⁰ and d¹⁰ halides and oxides, metallocenes and two carbonyls), ωB97M-V is off by a mean of 0.22 eV (2.3%), which passes the limit of 5% that was set beforehand, as do its trends. It had no case like this one, so this counts as unchecked.", "On 23 measured adiabatic ionisation energies of transition metals' compounds (small oxides, carbonyls, Cp compounds and three monofluorides), ωB97M-V is off by a mean of 0.22 eV (2.9%), which passes the limit of 5% that was set beforehand, as do its trends. It had no case like this one, so this counts as unchecked.", "On 36 measured adiabatic electron affinities of transition metals' compounds (mostly oxides and carbonyls, with only two halides), ωB97M-V is off by a mean of 0.20 eV (9.8%), which passes the limit of 12% that was set beforehand, as do its trends. It had no case like this one, so this counts as unchecked.", "On 14 measured vertical detachment energies (two thirds of them of metal halides' closed-shell anions), ωB97M-V is off by a mean of 0.13 eV (2.7%), but that is too few to judge. It gave no value for 1 more. Its mean signed error is -2.0%, and its largest is 0.22 eV. Its differences between related molecules are 17% off, and 5 of the 5 that are clearly not zero have the right sign. The other methods' mean errors are PBE0-D3(BJ) 11.1% on 14, r²SCAN-D4 15.0% on 14, B2GP-PLYP-D3(BJ) 5.4% on 14, CCSD(T) 1.2% on 14.", "On 16 measured thresholds of dissociative ionisation (of halomethanes, three hydrides and three carbonyls), ωB97M-V is off by a mean of 0.25 eV (2.1%), which passes the limit of 3% that was set beforehand, as do its trends. It had no case like this one, so this counts as unchecked.", "Vertical affinities and the other thresholds have no check of their own."], "check_of_the_search": "120 of these molecules, of up to 25 atoms, were drawn at random and calculated again from other starts, with twice the search. Of 63 main-group ones, 59 kept their ionisation energies and adiabatic affinity within 0.05 eV (about 0.5% of an ionisation energy), and in 1 a value changed by over 0.2 eV or only one search found the ion. Of 57 with a transition metal, 54 kept their ionisation energies and adiabatic affinity within 0.05 eV (about 0.5% of an ionisation energy), and in none a value changed by over 0.2 eV or only one search found the ion.", "check_in_a_second_code": "Psi4 1.11 repeated ωB97M-V's single points for 56 small molecules drawn at random, from its own first guess and with no search for the electronic state. Of 99 adiabatic ionisation energies and affinities, 88 agree within 0.02 eV (about 0.2% of an ionisation energy, or 1% of an affinity), and 9 differ by over 0.1 eV. In 8 of those Psi4's total energies are the higher, as they would be if it stopped in a higher state. The median difference is 0.3 meV. ", "ionisation": {"vertical_ionisation_energy": {"eV": {"ωB97M-V": 11.62, "PBE0-D3(BJ)": 11.48, "r²SCAN-D4": 11.27, "B2GP-PLYP-D3(BJ)": 11.66, "CCSD(T)": 11.86}, "agreement": "They agree on its sign, and span 0.59 eV (5% of ωB97M-V's).", "of_which_eV": {"spin–orbit": 0.0}}, "adiabatic_ionisation_energy": {"the_ion_is": "loosely held pieces", "eV": {"ωB97M-V": 10.12, "PBE0-D3(BJ)": 10.03, "r²SCAN-D4": 9.97, "B2GP-PLYP-D3(BJ)": 10.18, "CCSD(T)": 10.33}, "agreement": "They agree on its sign, and span 0.36 eV (4% of ωB97M-V's).", "of_which_eV": {"zero-point": -0.06, "spin–orbit": 0.0}}, "the_ion's_relaxation_from_the_neutral's_structure_in_ωB97M-V_eV": -1.44, "the_orbital_that_is_emptied_in_ωB97M-V": {"percent_on": {"C 2p": 85, "F 2p": 10, "beyond the free atoms' filled and partly filled shells": 4}, "rms_radius_Å": 1.6, "without_that_electron_it_is_a": "doublet"}, "notes": ["ZrF4(C2H4)⁺ has 2 stretched or broken Zr–C bonds (4.07, 4.58 Å). Without the long bonds, its pieces are ZrF4 (Hirshfeld charge +0.23) and C2H4 (Hirshfeld charge +0.77).", "A spectrum is unlikely to show the adiabatic value, since that form is so unlike the neutral, and a barrier may lie between them."]}, "attachment": {"adiabatic_electron_affinity": {"eV": {"ωB97M-V": 1.15, "PBE0-D3(BJ)": 1.23, "r²SCAN-D4": 1.27, "B2GP-PLYP-D3(BJ)": 1.15, "CCSD(T)": 1.13}, "agreement": "They agree on its sign, and span 0.14 eV (12% of ωB97M-V's).", "of_which_eV": {"zero-point": 0.09, "spin–orbit": 0.0}}, "anion's_vertical_detachment_energy": {"eV": {"ωB97M-V": 2.61, "PBE0-D3(BJ)": 2.72, "r²SCAN-D4": 2.66, "B2GP-PLYP-D3(BJ)": 2.59, "CCSD(T)": 2.54}, "agreement": "They agree on its sign, and span 0.18 eV (7% of ωB97M-V's).", "of_which_eV": {"spin–orbit": 0.0}}, "the_extra_electron's_orbital_in_the_relaxed_anion_in_ωB97M-V": {"percent_on": {"C 2p": 68, "Zr 4d": 18, "F 2p": 5}, "rms_radius_Å": 1.8, "without_that_electron_it_is_a": "singlet"}, "notes": ["At the neutral's structure, ZrF4(C2H4)⁻ isn't bound in these calculations, so no vertical affinity is given.", "With its dipole of 3.0 D in ωB97M-V, the neutral may hold an electron very weakly at its own structure, farther out than these bases reach."]}, "breaking": {"a_threshold_is": "The least energy that an electron has to bring, for two parts at rest in their lowest forms. An ion can appear later than that, since no barrier or rate of breaking is calculated, and attachment happens only at the molecule's resonances, which aren't calculated either. A negative threshold means that the step gives out energy. To break a bond into neutrals or an ion pair, an electron usually has to excite the molecule first, which can take several eV more than the energy given. Only the breaks that are listed were calculated, and another, such as one within a ligand or the loss of H2 or HX, may need less.", "breaks": [{"parts": [{"species": "ZrF3(C2H4)", "name": "(ethylene)trifluorozirconium", "spins": {"ZrF3(C2H4)": "doublet", "ZrF3(C2H4)⁺": "singlet", "ZrF3(C2H4)⁻": "singlet"}, "in_ωB97M-V_eV": {"adiabatic ionisation energy": 7.06, "adiabatic electron affinity": 1.89}}, {"species": "F", "name": "fluorine atom", "spins": {"F": "doublet", "F⁺": "triplet", "F⁻": "singlet"}, "in_ωB97M-V_eV": {"adiabatic ionisation energy": 17.43, "adiabatic electron affinity": 3.34}}], "thresholds": [{"bond dissociation energy at 0 K": "ZrF4(C2H4) → ZrF3(C2H4) + F", "eV": {"ωB97M-V": 6.03, "PBE0-D3(BJ)": 5.71, "r²SCAN-D4": 5.85, "B2GP-PLYP-D3(BJ)": 6.02, "CCSD(T)": 6.13}, "agreement": "They agree on its sign, and span 0.42 eV (7% of ωB97M-V's).", "of_which_eV": {"zero-point": -0.11, "spin–orbit": 0.0}}, {"dissociative ionisation": "e⁻ + ZrF4(C2H4) → ZrF3(C2H4)⁺ + F + 2 e⁻", "eV": {"ωB97M-V": 13.09, "PBE0-D3(BJ)": 12.93, "r²SCAN-D4": 13.07, "B2GP-PLYP-D3(BJ)": 13.08, "CCSD(T)": 13.16}, "agreement": "They agree on its sign, and span 0.23 eV (2% of ωB97M-V's).", "of_which_eV": {"zero-point": -0.07, "spin–orbit": 0.0}, "dissociation_energy_of_ZrF4(C2H4)⁺_into_these_in_ωB97M-V_eV": 2.96}, {"dissociative ionisation": "e⁻ + ZrF4(C2H4) → ZrF3(C2H4) + F⁺ + 2 e⁻", "eV": {"ωB97M-V": 23.46, "PBE0-D3(BJ)": 23.14, "r²SCAN-D4": 23.37, "B2GP-PLYP-D3(BJ)": 23.39, "CCSD(T)": 23.46}, "agreement": "They agree on its sign, and span 0.32 eV (1% of ωB97M-V's).", "of_which_eV": {"zero-point": -0.11, "spin–orbit": 0.0}, "dissociation_energy_of_ZrF4(C2H4)⁺_into_these_in_ωB97M-V_eV": 13.33}, {"dissociative attachment": "e⁻ + ZrF4(C2H4) → ZrF3(C2H4)⁻ + F", "eV": {"ωB97M-V": 4.13, "PBE0-D3(BJ)": 3.95, "r²SCAN-D4": 4.17, "B2GP-PLYP-D3(BJ)": 4.16, "CCSD(T)": 4.16}, "agreement": "They agree on its sign, and span 0.22 eV (5% of ωB97M-V's).", "of_which_eV": {"zero-point": -0.17, "spin–orbit": 0.0}, "dissociation_energy_of_ZrF4(C2H4)⁻_into_these_in_ωB97M-V_eV": 5.28}, {"dissociative attachment": "e⁻ + ZrF4(C2H4) → ZrF3(C2H4) + F⁻", "eV": {"ωB97M-V": 2.69, "PBE0-D3(BJ)": 2.49, "r²SCAN-D4": 2.56, "B2GP-PLYP-D3(BJ)": 2.67, "CCSD(T)": 2.79}, "agreement": "They agree on its sign, and span 0.30 eV (11% of ωB97M-V's).", "of_which_eV": {"zero-point": -0.11, "spin–orbit": 0.0}, "dissociation_energy_of_ZrF4(C2H4)⁻_into_these_in_ωB97M-V_eV": 3.84}, {"ion pair": "e⁻ + ZrF4(C2H4) → ZrF3(C2H4)⁺ + F⁻ + e⁻", "eV": {"ωB97M-V": 9.75, "PBE0-D3(BJ)": 9.71, "r²SCAN-D4": 9.79, "B2GP-PLYP-D3(BJ)": 9.72, "CCSD(T)": 9.82}, "agreement": "They agree on its sign, and span 0.11 eV (1% of ωB97M-V's).", "of_which_eV": {"zero-point": -0.07, "spin–orbit": 0.0}}]}, {"parts": [{"species": "ZrF4", "name": "zirconium tetrafluoride", "spins": {"ZrF4": "singlet", "ZrF4⁺": "doublet", "ZrF4⁻": "doublet"}, "in_ωB97M-V_eV": {"adiabatic ionisation energy": 13.81, "adiabatic electron affinity": 0.55}}, {"species": "C2H4", "name": "ethylene", "spins": {"C2H4": "singlet", "C2H4⁺": "doublet"}, "in_ωB97M-V_eV": {"adiabatic ionisation energy": 10.23}, "notes": ["No form of C2H4⁻ was found that holds its electron and lies less than 1 eV above C2H4, in ωB97X-D3(BJ) and without zero-point energy."]}], "thresholds": [{"bond dissociation energy at 0 K": "ZrF4(C2H4) → ZrF4 + C2H4", "eV": {"ωB97M-V": 0.33, "PBE0-D3(BJ)": 0.3, "r²SCAN-D4": 0.33, "B2GP-PLYP-D3(BJ)": 0.35, "CCSD(T)": 0.31}, "agreement": "They agree on its sign, and span 0.05 eV (15% of ωB97M-V's).", "of_which_eV": {"zero-point": -0.07, "spin–orbit": 0.0}}, {"dissociative ionisation": "e⁻ + ZrF4(C2H4) → ZrF4⁺ + C2H4 + 2 e⁻", "eV": {"ωB97M-V": 14.14, "PBE0-D3(BJ)": 13.95, "r²SCAN-D4": 13.79, "B2GP-PLYP-D3(BJ)": 14.38, "CCSD(T)": 14.44}, "agreement": "They agree on its sign, and span 0.65 eV (5% of ωB97M-V's).", "of_which_eV": {"zero-point": -0.08, "spin–orbit": 0.0}, "dissociation_energy_of_ZrF4(C2H4)⁺_into_these_in_ωB97M-V_eV": 4.01}, {"dissociative ionisation": "e⁻ + ZrF4(C2H4) → ZrF4 + C2H4⁺ + 2 e⁻", "eV": {"ωB97M-V": 10.56, "PBE0-D3(BJ)": 10.51, "r²SCAN-D4": 10.5, "B2GP-PLYP-D3(BJ)": 10.63, "CCSD(T)": 10.78}, "agreement": "They agree on its sign, and span 0.28 eV (3% of ωB97M-V's).", "of_which_eV": {"zero-point": -0.13, "spin–orbit": 0.0}, "dissociation_energy_of_ZrF4(C2H4)⁺_into_these_in_ωB97M-V_eV": 0.44}, {"dissociative attachment": "e⁻ + ZrF4(C2H4) → ZrF4⁻ + C2H4", "eV": {"ωB97M-V": -0.22, "PBE0-D3(BJ)": -0.25, "r²SCAN-D4": -0.25, "B2GP-PLYP-D3(BJ)": -0.2, "CCSD(T)": -0.24}, "agreement": "They agree on its sign, and span 0.05 eV (23% of ωB97M-V's).", "of_which_eV": {"zero-point": -0.11, "spin–orbit": 0.0}, "dissociation_energy_of_ZrF4(C2H4)⁻_into_these_in_ωB97M-V_eV": 0.92}, {"ion pair": "e⁻ + ZrF4(C2H4) → ZrF4⁻ + C2H4⁺ + e⁻", "eV": {"ωB97M-V": 10.01, "PBE0-D3(BJ)": 9.96, "r²SCAN-D4": 9.92, "B2GP-PLYP-D3(BJ)": 10.07, "CCSD(T)": 10.23}, "agreement": "They agree on its sign, and span 0.31 eV (3% of ωB97M-V's).", "of_which_eV": {"zero-point": -0.17, "spin–orbit": 0.0}}]}], "notes": ["In ωB97M-V the lowest dissociative ionisation here is e⁻ + ZrF4(C2H4) → ZrF4 + C2H4⁺ + 2 e⁻, at 10.56 eV. It's the lowest in the other methods too.", "In ωB97M-V the lowest dissociative attachment here is e⁻ + ZrF4(C2H4) → ZrF4⁻ + C2H4, at -0.22 eV. It's the lowest in the other methods too."]}, "structures": [{"species": "ZrF4(C2H4)", "spin": "singlet", "in_ωB97X-D3(BJ)": {"parts": [{"part": "Zr", "count": 1, "Hirshfeld_charge_e": 0.93}, {"part": "F", "count": 1, "distances_Å": {"Zr–F": 1.899}, "Hirshfeld_charge_e": -0.27}, {"part": "F", "count": 3, "distances_Å": {"Zr–F": 1.912}, "Hirshfeld_charge_e": -0.27}, {"part": "C2H4", "count": 1, "distances_Å": {"Zr–C": [2.981, 2.982]}, "Hirshfeld_charge_e": 0.15}], "angles_degrees": {"C2H4–Zr–F": [75, 80, 176], "F–Zr–F": [101, 102, 115, 116]}, "zero_point_energy_eV": 1.685, "atoms_Å": "Zr 0.000 0.000 0.000; F 1.636 0.149 -0.954; F -0.611 -1.731 -0.535; F -1.002 1.474 -0.696; F 0.602 0.163 1.811; C -2.482 0.459 1.588; C -2.338 -0.864 1.635; H -3.167 0.934 0.895; H -1.929 1.110 2.258; H -2.901 -1.523 0.982; H -1.664 -1.334 2.345"}}, {"species": "ZrF4(C2H4)⁺", "spin": "doublet", "⟨S²⟩_in_ωB97M-V": 0.75, "starts_relaxed": {"by the learned potential": 24, "by DFT": 2}, "in_ωB97X-D3(BJ)": {"parts": [{"part": "Zr", "count": 1, "Hirshfeld_charge_e": 1.13, "Hirshfeld_spin": 0.01}, {"part": "F", "count": 3, "distances_Å": {"Zr–F": 1.876}, "Hirshfeld_charge_e": -0.23, "Hirshfeld_spin": 0.0}, {"part": "F", "count": 1, "distances_Å": {"Zr–F": 1.996}, "Hirshfeld_charge_e": -0.19, "Hirshfeld_spin": 0.08}, {"part": "C2H4", "count": 1, "distances_Å": {"Zr–C": [4.07, 4.579]}, "Hirshfeld_charge_e": 0.77, "Hirshfeld_spin": 0.91}], "angles_degrees": {"C2H4–Zr–F": [5, 101, 108, 111], "F–Zr–F": [106, 107, 108, 112]}, "zero_point_energy_eV": 1.628, "atoms_Å": "Zr 0.000 0.000 0.000; F 0.229 1.060 -1.530; F -0.027 -1.831 -0.411; F -1.806 0.437 0.728; F 1.263 0.403 1.326; C -3.642 1.206 1.357; C -4.307 -0.019 1.553; H -3.753 1.749 0.425; H -3.163 1.710 2.188; H -4.852 -0.489 0.740; H -4.274 -0.518 2.516"}}, {"species": "ZrF4(C2H4)⁻", "spin": "doublet", "⟨S²⟩_in_ωB97M-V": 0.75, "starts_relaxed": {"by the learned potential": 24, "by DFT": 2}, "in_ωB97X-D3(BJ)": {"parts": [{"part": "Zr", "count": 1, "Hirshfeld_charge_e": 0.66, "Hirshfeld_spin": 0.24}, {"part": "F", "count": 2, "distances_Å": {"Zr–F": 1.972}, "Hirshfeld_charge_e": -0.34, "Hirshfeld_spin": 0.02}, {"part": "F", "count": 2, "distances_Å": {"Zr–F": 1.99}, "Hirshfeld_charge_e": -0.35, "Hirshfeld_spin": 0.01}, {"part": "C2H4", "count": 1, "distances_Å": {"Zr–C": [2.435, 2.439]}, "Hirshfeld_charge_e": -0.28, "Hirshfeld_spin": 0.71}], "angles_degrees": {"C2H4–Zr–F": [84, 122, 123], "F–Zr–F": [93, 115, 169]}, "zero_point_energy_eV": 1.597, "atoms_Å": "Zr 0.000 0.000 0.000; F 1.034 1.537 -0.677; F 0.720 -1.762 -0.517; F -1.277 0.046 -1.526; F 0.957 -0.005 1.744; C -1.843 0.964 1.275; C -1.976 -0.448 1.351; H -2.451 1.530 0.576; H -1.404 1.513 2.103; H -2.689 -0.960 0.712; H -1.641 -0.977 2.238"}}], "run_times": ["ωB97X-D3(BJ) relaxations of a neutral species, with its vibrations, and its single points in four functionals and with spin–orbit coupling, and its ions at that structure, its Hartree–Fock orbitals and its dipole in small fields, in PySCF, 2 runs (10 to 11 atoms): 585 to 957 s each on 8 vCPUs (AMD EPYC, Intel Xeon).", "CCSD(T) in a quadruple-zeta basis, in PySCF, 5 runs (11 atoms): 637 to 2,818 s each on 32 vCPUs (AMD EPYC, Intel Xeon).", "search over the ions' shapes, conformers and spins, with the learned potential OrbMol-v2, 4 runs (5 to 11 atoms): 17 to 67 s each on 4 vCPUs (AMD EPYC).", "ωB97X-D3(BJ) relaxations of a cation, with its vibrations, and its single points in four functionals and with spin–orbit coupling, in PySCF, 2 runs (10 to 11 atoms): 346 to 1,039 s each on 8 vCPUs (AMD EPYC).", "ωB97X-D3(BJ) relaxations of an anion, with its vibrations, and its single points in four functionals and with spin–orbit coupling, in PySCF, 2 runs (10 to 11 atoms): 682 to 1,422 s each on 8 vCPUs (AMD EPYC).", "search over shapes, conformers and spins, with the learned potential OrbMol-v2 (10 atoms): 49 s on 4 vCPUs (AMD EPYC).", "CCSD(T) in a quadruple-zeta basis, in PySCF, 11 runs (5 to 10 atoms): 117 to 2,202 s each on 16 vCPUs (AMD EPYC, Intel Xeon).", "ωB97X-D3(BJ) relaxations of a neutral species, with its vibrations, and its single points in four functionals and with spin–orbit coupling, and its ions at that structure, its Hartree–Fock orbitals and its dipole in small fields, in PySCF, 3 runs (1 to 6 atoms): 14 to 419 s each on 4 vCPUs (AMD EPYC).", "CCSD(T) in a quadruple-zeta basis, in PySCF, 5 runs (1 to 6 atoms): 7 to 25 s each on 4 vCPUs (AMD EPYC).", "ωB97X-D3(BJ) relaxations of a cation, with its vibrations, and its single points in four functionals and with spin–orbit coupling, in PySCF, 3 runs (1 to 6 atoms): 10 to 886 s each on 4 vCPUs (AMD EPYC).", "ωB97X-D3(BJ) relaxations of an anion, with its vibrations, and its single points in four functionals and with spin–orbit coupling, in PySCF, 2 runs (1 to 5 atoms): 13 to 472 s each on 4 vCPUs (AMD EPYC).", "ωB97X-D3(BJ) relaxations of an anion, in PySCF (6 atoms): 246 s on 4 vCPUs (Intel Xeon)."]}